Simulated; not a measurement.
{"material": "amorphous Al₃₂B₃₁Si₂₅Zr₁₂ oxide", "nominal_atomic_percent": {"Al": 11.92, "B": 11.55, "O": 62.76, "Si": 9.31, "Zr": 4.47}, "how_its_cells_were_made": "The learned potential PET-MAD-S 1.6 cooled 6 melts of about 102 atoms (starting temperature 4000 to 4400 K) at 110 to 120 K/ps, with its pressure corrected to DFT's, to 45% of their starting temperature, and then to 300 K in a few ps. VASP, in r²SCAN+rVV10 without spin, then relaxed each glass's atoms and volume at 0 K. Springs kept the hot anions from pairing. So fast a quench leaves more disorder than a real glass has, and the composition may really crystallise or unmix.", "cell": "Number 4 of 6. One cell's values scatter about the glass's.", "atoms_in_the_cell": {"Al": 13, "B": 11, "O": 64, "Si": 10, "Zr": 4}, "structure": {"method": "A learned potential's quench, last relaxed in r²SCAN+rVV10 by our DFT code.", "cubic_cell_side_angstrom": 11.019, "positions_angstrom": {"Al": [[1.15, 3.45, 9.51], [4.08, 5.71, 4.99], [7.62, 9.94, 3.55], [0.11, 3.36, 5.37], [4.19, 1.02, 3.34], [2.65, 3.4, 7.13], [5.55, 7.61, 7.24], [3.98, 8.36, 0.3], [8.26, 3.55, 7.18], [9.65, 9.17, 0.06], [4.86, 4.17, 2.38], [10.5, 10.98, 1.99], [8.32, 8.42, 5.89]], "B": [[3.83, 1.01, 6.0], [1.66, 1.73, 2.34], [4.6, 5.17, 7.59], [5.58, 8.09, 4.54], [8.15, 1.24, 3.36], [6.83, 8.22, 1.26], [3.19, 1.43, 8.39], [3.07, 9.98, 9.33], [8.32, 6.4, 7.09], [6.91, 1.97, 9.31], [4.3, 9.23, 2.74]], "O": [[0.25, 7.51, 3.93], [3.39, 8.97, 1.79], [5.06, 4.56, 4.11], [9.06, 8.91, 4.27], [4.56, 6.43, 7.98], [3.78, 4.72, 6.53], [7.17, 3.68, 5.86], [1.72, 4.6, 0.04], [6.36, 4.63, 1.68], [10.97, 9.38, 7.85], [8.12, 9.05, 10.3], [7.23, 7.18, 6.91], [6.37, 5.61, 10.26], [0.67, 6.94, 8.25], [10.65, 0.36, 6.32], [9.4, 6.93, 6.43], [4.74, 10.45, 3.11], [10.51, 4.33, 9.55], [4.1, 4.36, 10.34], [6.64, 0.65, 9.55], [0.85, 5.41, 2.59], [10.13, 9.06, 1.85], [6.72, 8.79, 4.82], [5.77, 8.38, 0.37], [4.87, 8.11, 3.39], [5.4, 4.23, 8.15], [3.24, 6.89, 10.79], [2.2, 8.98, 9.08], [2.72, 2.63, 8.85], [8.93, 0.3, 2.75], [10.04, 10.94, 0.2], [4.12, 9.72, 10.16], [7.65, 2.41, 8.27], [10.95, 8.37, 10.32], [7.17, 0.59, 4.16], [5.72, 9.1, 8.01], [4.99, 2.42, 2.65], [3.9, 1.73, 7.21], [2.57, 6.27, 4.44], [1.4, 4.37, 7.95], [2.87, 0.11, 5.78], [0.49, 1.87, 9.89], [9.58, 0.41, 8.74], [10.98, 2.15, 4.15], [8.58, 9.78, 6.89], [4.7, 1.46, 5.04], [8.04, 2.57, 3.3], [10.62, 3.67, 1.11], [8.49, 5.27, 7.84], [2.45, 1.07, 3.27], [0.73, 1.09, 1.65], [3.59, 5.15, 1.76], [0.27, 10.22, 3.63], [7.19, 9.25, 2.04], [5.06, 7.21, 5.51], [9.95, 3.53, 6.67], [0.35, 5.14, 5.23], [7.46, 7.01, 1.33], [1.97, 3.05, 2.16], [2.92, 0.21, 8.82], [6.27, 2.88, 10.16], [9.07, 2.31, 10.6], [8.59, 4.94, 0.25], [1.67, 2.64, 5.92]], "Si": [[3.23, 5.37, 0.22], [5.6, 4.27, 9.76], [9.9, 10.51, 7.45], [9.63, 3.82, 10.85], [1.03, 4.2, 1.55], [0.68, 8.42, 8.91], [7.18, 5.55, 0.68], [10.1, 1.13, 10.09], [10.48, 8.81, 3.44], [1.04, 6.08, 4.06]], "Zr": [[6.37, 9.75, 9.73], [6.36, 2.77, 4.41], [10.72, 5.41, 7.57], [1.03, 0.69, 4.98]]}}, "density": {"method": "The volume that VASP's r²SCAN+rVV10 gave after the learned potential's quench.", "known_error": "It was 4% from the measured density (root mean square) in 45 oxide glasses and dense films.", "g_per_cm3": 2.66}, "thermal_conductivity": {"method": "Calculated by the harmonic theory of Allen and Feldman, in r²SCAN+rVV10 without spin, by our plane-wave PAW DFT code. That relaxed the cell's atoms again at its volume, to 0.003 eV/Å, and found its force constants by perturbation theory, at 500 eV and Γ. They were interpolated to 4×4×4 wavevectors, with the long-ranged forces of the Born charges. A mode's diffusivity sums its couplings to the others by the heat flux, and we gave that sum's delta function a Gaussian's standard deviation of 1.5 meV, which is four spacings of the lower half of the modes. The modes have Bose–Einstein statistics, and the structure is frozen at every temperature. Anharmonicity, the long free paths of sound waves, any electrons' heat and a film's interfaces are left out.", "known_error": "It usually reads low, and it failed its check on films. For about 55 bulk oxide glasses at room temperature, it gave a median 0.8 of the measured value, and 0.65 to 1.1 for eight in ten. About a quarter of those were measured as diffusivities, which we multiplied by our own heat capacities. For 19 oxide and nitride films the median was 0.8 too, but that range was 0.5 to 1.6, and it predicted the changes between one laboratory's films no better than assuming none. In–Zn and In–Ga–Zn oxides read 0.45 to 0.75, and no oxide of Hf or Zr could be checked. Other temperatures are nearly unchecked, and the cold values can be much lower still, as Si₃N₄'s was at 100 K.", "at_300_k_w_per_m_k": 0.752, "along_x_y_and_z_at_300_k_w_per_m_k": [0.713, 0.843, 0.701], "by_temperature_w_per_m_k": {"100 K": 0.376, "150 K": 0.522, "200 K": 0.624, "250 K": 0.697, "300 K": 0.752, "400 K": 0.826, "500 K": 0.873, "600 K": 0.903}}, "dielectric_response": {"method": "Perturbation theory in r²SCAN+rVV10 by our DFT code, on a shifted 2×2×2 mesh, with the ions' part from the harmonic modes at Γ. One soft mode can dominate that part in a cell.", "known_error": "These weren't themselves checked against measurements. In 356 oxide cells both constants were a median 2% above those of a method in VASP, whose static constant erred by about 25% against measured oxides. That one was 1.6 to 1.8 times too high for five of nine films with much La or Zr, and only 0.4 to 0.6 of the four highest measured constants, those of Nb₂O₅, SrTa₂O₆, LaLuO₃ and a bismuth borate.", "electronic_dielectric_constant": 2.51, "static_dielectric_constant": 5.58, "mean_born_charges_e": {"Al": 2.77, "B": 2.2, "O": -1.73, "Si": 3.36, "Zr": 4.28}}, "run_times": ["r²SCAN+rVV10 relaxation, perturbation theory with a field and Allen–Feldman sums in our DFT code (102 atoms): 464 s on 16 vCPUs (AMD EPYC)."]}